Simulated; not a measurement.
{"formula": "Ag3F8", "space_group": "P2_1/c", "property": "magnetic ordering temperature, exchange couplings and magnons", "method": {"name": "r²SCAN fit to collinear orders' energies, with a classical Monte Carlo", "program": "The DFT code and UppASD 6.0.2", "known_error": "On insulators in our tests, it came within a quarter of the measured ordering temperature for 8 of 17, and was mostly too high."}, "notes": ["These values belong to the calculated collinear order, which may well not be the real one, and another order would have others.", "The couplings are from the energies of collinear orders, with the relaxed crystal held. 13 runs were made, in cells of up to 44 atoms. The k-meshes have 36 to 72 points.", "The Curie–Weiss temperature is much rougher than an ordering temperature, and can have the wrong sign where couplings compete.", "With the same couplings, quantum spins S would have mean-field and Curie–Weiss temperatures (S + 1)/S times as large as these classical ones.", "An element's sites are numbered as they come in the structure.", "The remaining notes are on the crystal's structure and ground state.", "r²SCAN can choose the wrong magnetic order, or give one to a crystal that really has none."], "caution": "Some of these results are doubtful; see the notes after them.", "values": {"neel_temperature_K": null}, "structure": {"cell": {"a": 4.951, "b": 11.155, "c": 6.96, "beta": 128.99}, "sites": [["Ag", "2a", 0, 0, 0], ["Ag", "4e", 0.2505, 0.1855, 0.5218], ["F", "4e", 0.0523, 0.7183, 0.7696], ["F", "4e", 0.0894, 0.0347, 0.3374], ["F", "4e", 0.4171, 0.1679, 0.2079], ["F", "4e", 0.4622, 0.5928, 0.6711]], "relaxed_in": "r²SCAN", "starting_structure": "a measured one from the Crystallography Open Database"}, "ground_state": {"method": "r²SCAN", "program": "dft", "energy_above_hull_meV_per_atom": 0, "magnetic_order": "antiferromagnetic", "kind_of_order_is_decided_in_this_method": false}, "notes_on_the_results": {"notes": ["This fit gave KCuF₃ five times its measured temperature, so with spins on Ag none of the figures below is given as a value.", "They are fitted to E = −Σ J e·e over pairs of unit vectors, so a positive J favours parallel spins. There are 5 couplings, out to 7.0 Å, which take in those of longer bonds. Of the couplings, 1 is too small to tell from none, and taken as none. The fit misses the energies by 0.00 meV per spin, where those energies span 1.3 meV per spin. The spins are Ag1 1.0 μB, by the orders' net moments.", "The chief couplings in meV, each with the first atom's number of such neighbours and how their spins lie: Ag1–Ag1 −0.33 (2 at 5.44 Å, opposed), +0.08 (4 at 6.57 Å, half opposed), +0.01 (4 at 6.79 Å, half opposed), −0.22 (2 at 6.96 Å, opposed).", "All of one atom's couplings add up to: Ag1 +1.10 meV. In such a sum each counts as positive where it favours this order. In the model, parallel spins lie 0.92 meV per spin above this order, with the structure held.", "Cooled in UppASD, the model ends in a spiral or canted state, 0.01 meV per spin below this order. That gain is 1.7% of the cooled state's energy. In that state the Ag1–Ag1 pairs at 6.57 Å that are opposed in this order have a mean cosine of +0.12, and the Ag1–Ag1 pairs at 6.57 Å that are parallel in this order have a mean cosine of +0.12.", "In a classical Monte Carlo (UppASD) the cooled state orders at 2.1 K, against 4.3 K in mean field. That state isn't the collinear order that was calculated. Its layers or chains are hardly coupled, or their couplings cancel, and a lone layer or chain of such spins never quite orders. So the Monte Carlo's figure is only an estimate: the temperature at which the order spreads across the finite sample that was simulated, or across one of its layers. Whether and where the real crystal orders would depend on its anisotropy and on quantum fluctuations, which are left out. The Curie–Weiss temperature is −2.9 K.", "The remaining notes are on the crystal's structure and ground state.", "The magnetic order is undecided, since the lowest states are too close to rank with confidence.", "The gap depends on the order: in r²SCAN and on the same k-points, another state, with a net moment of 1.0 μB per formula unit, has a gap that is 0.11 eV narrower.", "Without a U, the gap in r²SCAN of a compound with moments on an open d shell can be several times too narrow."]}, "run_times": {"this_property": ["r²SCAN single point, 13 runs (spin-polarised): from 21 s (22 atoms, 72 k-points) to 1.7 min (44 atoms, 45 k-points) on 16 vCPUs, summing to 12 min.", "UppASD, classical Heisenberg Monte Carlo temperature scan with the model's ground state (4 spins and 24 couplings per cell, supercells of some thousands of spins): 64 s on 16 vCPUs (Intel Xeon).", "Together these used 3.4 vCPU-hours."]}}